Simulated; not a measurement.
{"formula": "UVO5", "space_group": "Pbcm", "property": "refractive index and optical absorption", "method": {"name": "r²SCAN+U by independent particles, moved to HSE06's gap, without excitons, local fields, phonons or spin–orbit coupling", "program": "dft", "known_error": "We have no test on magnets, and in our tests on 54 other crystals with direct gaps over 1.2 eV, it missed the refractive index measured below the gap by 3% on average."}, "notes": ["Spin–orbit coupling, which is left out, splits a partly filled f shell, and may change the gap and this spectrum markedly.", "The onsets share the error of HSE06's gap. We have no test on such magnets, and in our tests on four magnetic dioxides of actinides HSE06 missed the measured gap by 0.3 eV on average.", "The remaining notes are on the crystal's structure and ground state.", "The ground state's moments on uranium are the spins alone, without the orbital moments that spin–orbit coupling brings. The real moments on uranium, and their order, may be quite different, or they may vanish.", "In our tests on UO₂, CeO₂ and CeF₃, the gap in r²SCAN+U was about 1 to 3 eV too narrow (against the measured gaps in Chen and Kaltsoyannis, J. Phys. Chem. C 126, 11426, 2022; Lukens et al., Chemical Science, 2023; and Itoh et al., Journal of Luminescence, 2009).", "With spin–orbit coupling a gap in r²SCAN+U is usually too narrow, so it needn't be nearer the real one than the gap without.", "r²SCAN+U can choose the wrong magnetic order, or give one to a crystal that really has none."], "caution": "The crystal's structure or ground state is in some doubt; see the notes after the results.", "values": {"refractive_index_at_long_wavelengths": 2.31, "electronic_permittivity": 5.35, "refractive_index_at_589_nm": 2.44, "refractive_index_at_589_nm_by_polarisation": {"along a": 2.44, "along b": 2.4, "along c": 2.47}, "birefringence_at_long_wavelengths": 0.077, "birefringence_at_589_nm": 0.076, "abbe_number": null, "onset_of_direct_absorption_at_1_per_μm_eV": 2.97, "onset_above_band_gap_eV": 0.73, "onset_of_direct_absorption_at_10_per_μm_eV": 3.5, "direct_absorption_at_589_nm_per_μm": 0, "efficiency_of_an_ideal_solar_cell_0.5_μm_thick_by_direct_absorption_percent": 4.7}, "structure": {"cell": {"a": 4.14, "b": 12.382, "c": 7.207}, "sites": [["U", "4d", -0.0139, 0.026, 0.25], ["V", "4c", 0.1173, 0.25, 0], ["O", "4c", 0.4995, 0.25, 0], ["O", "4d", -0.025, 0.7171, 0.25], ["O", "4d", 0.513, 0.526, 0.25], ["O", "8e", -0.0176, 0.6037, 0.541]], "relaxed_in": "r²SCAN+U (U = 1 eV on uranium and 1 eV on V)", "starting_structure": "a measured one from the Crystallography Open Database"}, "ground_state": {"method": "r²SCAN+U", "program": "dft", "energy_above_hull_meV_per_atom": 0, "magnetic_order": "antiferromagnetic"}, "notes_on_the_results": {"notes": ["Every transition is moved up by 1.17 eV, which makes the least direct gap 2.24 eV, as in HSE06. That is also its band gap.", "The transition across r²SCAN+U's least direct gap is forbidden or nearly so: its Kane energy 2|p|²/m is under 0.01 eV. The first transition at that point whose mean Kane energy is 1 eV or more lies 1.18 eV higher.", "Direct absorption that is under 1 per μm, but can still matter in a thick piece, begins at the least direct gap of 2.24 eV.", "Some polarisation reaches 1 per μm at 2.84 eV, and at 3.76 eV all of them do, a spread of 0.92 eV. By axis, it is first reached at 3.76 eV along a, 3.18 eV along b and 2.84 eV along c. In between, the strongest absorption falls back to 1.1 per μm, at 3.20 eV.", "Up to 9 eV, the mean ε₂, smoothed, has peaks of 3.4 at 4.1 eV, 6.8 at 5.5 eV and 6.1 at 8.1 eV.", "The mean index rises by 0.1103 from 656 to 486 nm, for an Abbe number of 13.0, which doesn't count, since the crystal absorbs at or near those wavelengths.", "Sunlight (AM1.5G) offers 9.9 mA/cm² above the band gap of 2.24 eV, of which a film 500 nm thick on a mirror, with no reflection at its front, absorbs 2.7. With only the radiative loss of a perfect absorber with that gap, a film's efficiency would be 4.7%. That is as uncertain as the absorption near the edge.", "The shift exceeds the gap that it corrects, so the strength of the absorption near the edge is uncertain. Where that absorption is strong, the index is uncertain too, even at long wavelengths. In a magnet one shift for all transitions is crude, and those within an ion's own shell, which colour many such crystals, are missing. With uranium, spin–orbit coupling could lower the edge by anything from almost nothing to about 1.2 eV, depending on which states form it. If p, d or f levels of uranium form a band edge, spin–orbit coupling mixes them, which can brighten a weak or forbidden transition, though not one that parity forbids, and can shrink the spread between polarisations. r²SCAN+U misplaces the f levels of uranium, so the transitions from or to them are unreliable.", "The remaining notes are on the crystal's structure and ground state.", "The ground state's band edges weren't searched for again with spin–orbit coupling, so its gap with that may be too wide."]}, "run_times": {"this_property": ["HSE06 single point with band energies, 2 runs (56 atoms, 12 k-points, bands at 6 k-points, spin-polarised): 16 to 19 min each on 32 vCPUs (AMD EPYC).", "PBEsol+U single point, 2 runs (56 atoms, 4 k-points, spin-polarised): 53 to 69 s each on 4 vCPUs (AMD EPYC).", "PBEsol+U search for the lowest filling of the orbitals (56 atoms, 4 k-points, spin-polarised, light settings): 2.7 min on 16 vCPUs (AMD EPYC).", "r²SCAN+U single point with independent-particle optics, 2 runs (56 atoms, 75 k-points, spin-polarised): 2.2 min (1 k-point for the optics, 207 empty bands) and 70 min (297 empty bands) on 16 vCPUs (AMD EPYC).", "Together these used 39 vCPU-hours."]}}